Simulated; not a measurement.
{"formula": "CrNi4", "space_group": "I4/m", "property": "Bader charges", "method": {"name": "r²SCAN, with Bader's analysis of the density", "program": "our DFT code", "known_error": "In our tests on over 100 crystals, our DFT code's and VASP's mean charges of an element differed by 0.01 e in the median, and by about 0.3 e at most, in perchlorates, where our DFT code's match a calculation with all the electrons."}, "notes": ["A Bader charge is not an oxidation state: in a salt it's usually smaller, and in an alloy it also counts how the atoms share the space.", "Our own script averages the atoms' charges, and gives any maximum of the density on a bond between two like atoms of a non-metal or metalloid to those atoms.", "Electrons between the atoms, as in an electride, count as an atom's unless the density has a maximum there.", "The remaining notes are on the crystal's structure and ground state.", "r²SCAN puts the magnetic metals Cr, Fe and Co too low in energy beside many of their compounds, so one that has been made can seem unstable, most of all where that element is among its competing phases.", "r²SCAN can give a metal moments that are too large, or that the real one lacks, and can choose the wrong order."], "values": {"mean_charges_e": {"Cr": 0.85, "Ni": -0.21}, "mean_basin_volumes_Å3": {"Cr": 9.6, "Ni": 11.1}}, "structure": {"cell": {"a": 5.565, "c": 3.491}, "sites": [["Cr", "2a", 0, 0, 0], ["Ni", "8h", 0.1982, 0.4007, 0]], "relaxed_in": "r²SCAN", "starting_structure": "a calculated one, made by putting other elements into a structure from the Materials Project or the Crystallography Open Database and relaxing it with the learned potential PET-OMat"}, "ground_state": {"method": "r²SCAN", "program": "our DFT code", "energy_above_hull_meV_per_atom": 45, "magnetic_order": "antiferromagnetic"}, "run_times": {"this_property": ["Our DFT code, r²SCAN single point with Bader charges (10 atoms, 800 k-points, spin-polarised): 42 s on 16 vCPUs (Intel Xeon)."]}}